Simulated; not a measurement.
{"formula": "Er2ReC2", "space_group": "Pnma", "property": "optical response and colour of a metal", "method": {"name": "r²SCAN", "program": "our DFT code", "known_error": "In our tests on 21 metals, its reflectance near 633 nm missed the measured one by 4 percentage points in the median, but by 19 to 28 in copper, TiN and AuAl₂, and in an earlier test by 38 in VN."}, "notes": ["The spectrum is that of independent particles, without local fields or spin–orbit coupling. The free electrons' damping isn't calculated, but taken as 0.1 eV. The transitions between bands are smeared by 0.1 eV, and their lifetimes, which would smooth peaks and dips, are left out.", "A reflectance is a flat surface's at normal incidence, and the colour is that of its mirror reflection in daylight. They and ε are means over polarisations. The film is free-standing and has that mean ε, and the sunlight is AM1.5G. The sphere is far smaller than the wavelength, and a value for a range is a mean over photon energy. The dip is the lowest clear local minimum from 390 to 750 nm, and its place is only rough.", "The 4f electrons of Er are held in the core, so every transition from or to them is missing.", "The lowest plasmon is taken as the first energy at which ε₁ rises through zero with an ε₂ under 2, or under 5 if that zero is sharp. The strongest peak of energy loss can lie far higher. Over 8 eV ε₁ often grazes zero, so the plasmon can be many eV wide, and another zero could have counted. Its energy hasn't been tested against measurement.", "The remaining notes are on the crystal's structure and ground state.", "Er is calculated as trivalent, with its 4f electrons held in the core, so their moment and levels are left out. Its PAW file is pslibrary's, regenerated with an added f projector that was set by agreement with VASP.", "The ground state's values with spin–orbit coupling are our DFT code's without it, plus the changes that VASP finds in r²SCAN, since our DFT code can't add it with our PAW files that hold 4f electrons in the core."], "structure": {"cell": {"a": 6.504, "b": 5.042, "c": 9.755}, "sites": [["Er", "4c", 0.0343, 0.25, 0.2164], ["Er", "4c", 0.1783, 0.25, 0.5571], ["Re", "4c", 0.2189, 0.25, 0.8673], ["C", "4c", 0.3238, 0.25, 0.0505], ["C", "4c", 0.4511, 0.25, 0.7409]], "relaxed_in": "r²SCAN", "starting_structure": "a calculated one from the Materials Project"}, "values": {"unscreened_plasma_energy_of_free_electrons_eV": 2.67, "least_unscreened_plasma_energy_over_polarisations_eV": 2.31, "polarisation_of_plasmon_and_onset": "along a", "lowest_plasmon_eV": 18.14, "interband_onset_eV": null, "reflectance_percent": {"450 nm": 43, "550 nm": 42, "633 nm": 43, "650 nm": 43}, "permittivity_at_633_nm": {"ε1": 6.0, "ε2": 14}, "dip_in_reflectance": {"wavelength_nm": 480, "reflectance_percent": 40}, "interband_ε2": {"0.5 eV": 24, "0.75 eV": 19, "1 eV": 16, "1.25 eV": 15, "1.5 eV": 19, "2 eV": 14, "3 eV": 12, "5 eV": 6.7}, "colour_CIELAB": {"L*": 71, "a*": 2, "b*": -1, "C*": 2}, "sunlight_absorbed_by_an_opaque_piece_percent": 54, "daylight_through_a_10_nm_film_percent": 32, "width_of_hyperbolic_range_eV": 0.0, "absorption_of_a_small_sphere_in_water_um2_per_um3": {"400 to 700 nm": 15, "700 to 1350 nm": 6.6}, "mean_interband_ε2_from_800_to_2500_nm": 18}, "ground_state": {"method": "r²SCAN", "program": "our DFT code", "energy_above_hull_meV_per_atom": 0, "magnetic_order_without_4f_moments": "none"}, "notes_on_the_results": {"notes": ["The free electrons' plasma energy is 2.67 eV (2.9 along a, 2.8 along b and 2.3 along c). The plasmon is given for light polarised along a, where the crystal conducts best. That polarisation's ε₁ first rises through zero at 0.56 eV, but with an ε₂ of 20 that is too damped to count as a plasmon. The lowest zero that is sharp, or has little loss, is the plasmon at 18.14 eV.", "For light polarised along a, the ε₂ of the transitions between bands is already over 1 at 0.3 eV, the lowest energy that is looked at, so no onset is given. A clear window, in which it stays under 1 just above the plasmon, is looked for only where the plasmon lies under 5 eV.", "At 633 nm, depending on the polarisation, it reflects 46% along a, 36% along b and 46% along c, a contrast of 10 points.", "The absorption of a small sphere of it in water has no strong, clear peak between 0.5 and 5 eV, but rises to 49 μm² per μm³ by 5 eV. The sphere's plasmon needs ε₁ near −3.5 and a small ε₂.", "From 6.52 eV to 8 eV, the highest that is looked at, ε₁ is negative for one polarisation and positive for another, and that is the widest of several such stretches. But to count as hyperbolic it has to be larger in size than ε₂ in both, and no such range is 0.05 eV wide. Within that stretch it comes nearest at 7.07 eV, where ε is 0.59 + 6.3i along a, 0.61 + 4.5i along b and −0.76 + 5.5i along c."]}, "run_times": {"this_property": ["Our DFT code, r²SCAN single point with independent-particle optics (20 atoms, 180 k-points, 156 empty bands): 46 min on 16 vCPUs (AMD EPYC)."]}}